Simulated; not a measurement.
{"formula": "Np2O2Br5", "space_group": "C2/m", "property": "orbital make-up of the electronic states", "method": {"name": "r²SCAN+U (U = 1 eV on Np), with Löwdin's projections of the states", "program": "dft", "known_error": "We haven't tested it with a U on an f shell, and without a U another choice of orbitals often changes a share by 10 to 60% of itself, and typically moves a centre by 0.1 eV, or by 0.3 for an early metal's d and 0.7 for a metal's p."}, "notes": ["The DFT code projects the states on free atoms' orbitals, made orthogonal by Löwdin's method, and our own script averages over energy, so counts and shares are approximate.", "A shell's centre is the mean energy of the middle 80% of its filled states, over all its element's atoms, and its marks are the means around their 10% and 90% points. Its count includes its share of the bonds, so a formally empty shell has one too.", "What a shell has below the lowest energy that is counted, as in the 2s bands of N, O and F, is left out, so its count can be short.", "Energies are from the Fermi level, and states are counted down to −12 eV. A shell may have gaps between its marks, so its centre is a mean and needn't be a level. Weight in a distant band can pull a mark far out, and the centre too.", "The U lowers the filled states of the shell that it acts on and raises the empty ones, so these figures depend on its size.", "In reality the 5f states of Np are much changed by spin–orbit coupling and by correlation, which are left out, so their figures are only a rough guide.", "Densities of states are of both spins, and are converged to about 5%, except beside narrow peaks and in dips. Those at the Fermi level are averaged over about 0.1 eV, so beside a steep edge they take in its tail.", "The rest of the states lies in shells that aren't named, such as most elements' outer s, or in no orbital, as between the atoms. Most metals' empty p shells aren't projected on, so their neighbours' counts and shares take in part of that weight.", "The d shell of Np is wide enough to take in part of the neighbours' states, so its weight in the filled states and at the Fermi level can be too high.", "These states are calculated without spin–orbit coupling, which would split Br 4p.", "The remaining notes are on the crystal's structure and ground state.", "The ground state's moments on neptunium are the spins alone, without the orbital moments that spin–orbit coupling brings. The real moments on neptunium, and their order, may be quite different, or they may vanish.", "r²SCAN+U can choose the wrong magnetic order, or give one to a crystal that really has none."], "caution": "The crystal's structure or ground state is in some doubt; see the notes after the results.", "values": {"filled_shells": {"Np 6d": {"electrons_per_atom": 1.6, "centre_eV": -3.28, "lower_mark_eV": -4.7, "upper_mark_eV": -1.2}, "Np 5f": {"electrons_per_atom": 3.7, "centre_eV": -1.83, "lower_mark_eV": -3.6, "upper_mark_eV": -0.6}, "O 2p": {"electrons_per_atom": 4.4, "centre_eV": -3.87, "lower_mark_eV": -5.1, "upper_mark_eV": -2.5}, "Br 4p": {"electrons_per_atom": 5.2, "centre_eV": -1.76, "lower_mark_eV": -3.3, "upper_mark_eV": -0.7}}, "states_at_the_fermi_level_per_eV_per_atom": 0.19, "mean_states_per_eV_per_atom_in_ranges_from_the_fermi_level": {"−1.5 to 0 eV": 1.18, "−0.3 to 0 eV": 0.21, "0 to 0.3 eV": 0.16, "0 to 1.5 eV": 0.26}, "shares_at_the_fermi_level_percent": {"Np 5f": 48, "Br 4p": 40, "O 2p": 8, "Np 6d": 3, "the rest": 1}, "states_at_the_fermi_level_per_eV_per_atom_of_its_element": {"Np 6d": 0.023, "Np 5f": 0.4, "O 2p": 0.066, "Br 4p": 0.13}}, "structure": {"cell": {"a": 14.712, "b": 8.935, "c": 4.094, "beta": 92.78}, "sites": [["Np", "4i", 0.1988, 0, 0.9887], ["O", "4i", 0.1992, 0, 0.4906], ["Br", "2a", 0, 0, 0], ["Br", "8j", 0.1397, 0.3117, 0.9702]], "relaxed_in": "r²SCAN+U (U = 1 eV on Np)", "starting_structure": "a calculated one, made by putting other elements into a structure from the Materials Project or the Crystallography Open Database and relaxing it with the learned potential PET-OMat"}, "ground_state": {"method": "r²SCAN+U", "program": "dft", "energy_above_hull_meV_per_atom": 60, "magnetic_order": "ferromagnetic", "kind_of_order_is_decided_in_this_method": false}, "notes_on_the_results": {"notes": ["Within 1.5 eV of the Fermi level the density of states, per eV and atom and averaged over about 0.1 eV, is highest (1.85) at −1.15 eV. It stays above half of that from −2.33 to −0.48 eV, which reaches beyond those 1.5 eV. Within 1.5 eV of the Fermi level it is lowest (0.075) at +0.65 eV.", "The remaining notes are on the crystal's structure and ground state.", "The crystal's relaxation began in space group Cmmm with 9 atoms in the primitive cell, and didn't keep that symmetry.", "The magnetic order is undecided, since the lowest states are too close to rank with confidence.", "The electrons with a U may settle in several states, and this is the lowest that a search found in this cell. An order of f orbitals can distort a crystal far more here than it really does.", "The crystal comes out as a metal with its U, which suits insulators: a U favours moments, and an order of charges or orbitals that would open a gap can be missed."]}, "run_times": {"this_property": ["r²SCAN+U single point with density of states (9 atoms, 225 k-points, 1,296-point k-mesh for the density of states, spin-polarised): 46 s on 16 vCPUs (AMD EPYC)."]}}